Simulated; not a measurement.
{"formula": "Sc3Ga5O12", "space_group": "Ia-3d", "property": "relaxed structure and formation energy", "method": {"name": "r²SCAN", "program": "dft", "known_error": "On oxides and halides in our tests, it missed measured formation enthalpies by 0.07 eV per atom and volumes by 1% on average. Its competing phases and elements may have used any of our builds. Put on one zero, their energies agreed within 0.13 meV per atom in nine of ten, but about one magnetic run in fifty ended in another state."}, "notes": ["A learned potential took the relaxation's first steps, and DFT finished it. No distortion of lower symmetry was looked for, except any that an order of spins or orbitals brings, so the crystal may be unstable against one.", "The hull is built from a list of measured and predicted phases of these elements, in the same method. Most of those were relaxed by a learned potential and then loosely by DFT, which in a few left the potential's cell as it was.", "In our tests the cohesive energies of 22 transition metals missed by 0.4 eV per atom on average, and a compound carries its elements' errors in proportion.", "A label such as Ga1 counts that element's sites, in the structure's order.", "The formation energy is relative to hcp Sc (ferromagnetic in r²SCAN, unlike the real metal; the moments lower that metal by about 40 meV per Sc atom), α-Ga and O₂ molecules.", "Our list of phases has no other structure of this formula, so none was compared.", "The gap in r²SCAN is typically 20 to 30% too narrow, by our tests."], "structure": {"cell": {"a": 11.95}, "sites": [["Sc", "24c", 0.125, 0, 0.25], ["Ga", "16a", 0, 0, 0], ["Ga", "24d", 0.375, 0, 0.25], ["O", "96h", 0.0242, 0.0596, 0.6519]], "relaxed_in": "r²SCAN", "before_relaxation": {"source": "a calculated one from the Alexandria database", "space_group": "Ia-3d", "cell": {"a": 12.088}, "sites": [["Sc", "24c", 0.125, 0, 0.25], ["Ga", "16a", 0, 0, 0], ["Ga", "24d", 0.375, 0, 0.25], ["O", "96h", 0.0236, 0.0596, 0.6523]]}}, "values": {"formation_energy_eV_per_atom": -2.701, "energy_above_hull_meV_per_atom": 51, "cohesive_energy_eV_per_atom": 5.72, "band_gap_eV": 4.23, "gap_is_direct": true, "least_direct_gap_eV": 4.23, "density_g_per_cm3": 5.26, "volume_Å3_per_atom": 10.66, "magnetic_order": "none", "dimensions_of_bonding": 3, "is_polar": false, "nearest_neighbours_Å": {"Ga–O": 1.83, "Sc–O": 2.25}, "neighbours": {"Sc": "8 O (4 at 2.25 and 4 at 2.32 Å)", "Ga1": "6 O at 1.97 Å [GaO₆ octahedron, angles 82 to 98°]", "Ga2": "4 O at 1.83 Å [GaO₄ tetrahedron, angles 97 to 116°]", "O": "2 Ga at 1.83 and 1.97 Å (123° apart) and 2 Sc at 2.25 and 2.32 Å"}, "shortest_distances_of_other_pairs_Å": {"Sc–Ga": 2.99, "Ga–Ga": 3.34, "Sc–Sc": 3.66}, "lowest_mixture_of_other_formulas": [{"formula": "ScGaO3", "space_group": "P6_3cm", "share_of_atoms": 0.75, "formation_energy_eV_per_atom": -2.973, "structure_is_from": "the Materials Project"}, {"formula": "Ga2O3", "space_group": "C2/m", "share_of_atoms": 0.25, "formation_energy_eV_per_atom": -2.087, "structure_is_from": "the Materials Project"}], "energy_above_that_mixture_meV_per_atom": 51}, "notes_on_the_results": {"notes": ["Through its 8 O, Sc shares edges with 4 Sc and 6 Ga, and corners with 4 Ga. Through its 6 O, Ga1 shares edges with 6 Sc, and corners with 6 Ga (Ga–O–Ga 123°). Through its 4 O, Ga2 shares edges with 2 Sc, and corners with 4 Sc and 4 Ga (Ga–O–Ga 123°).", "No moments survive from a start with parallel spins.", "The band gap is direct, at Γ."]}, "run_times": {"relaxation_and_ground_state": ["The learned potential PET-MAD, first guess at the structure, which DFT may not use (80 atoms): 21 s on 4 vCPUs (AMD EPYC).", "r²SCAN single point (80 atoms, 3×3×3 k-mesh, spin-polarised): 62 s on 4 vCPUs (Intel Xeon Platinum 8488C).", "r²SCAN single point (80 atoms, 4×4×4 k-mesh): 14 s on 16 vCPUs (AMD EPYC).", "r²SCAN relaxation (80 atoms, 3×3×3 k-mesh, 5 steps): 13 s on 16 vCPUs (AMD EPYC).", "r²SCAN single point with band energies (80 atoms, 3×3×3 k-mesh, bands at 8 k-points): 12 s on 16 vCPUs (AMD EPYC).", "r²SCAN single point with band energies, 2 runs (80 atoms, 3×3×3 k-mesh): 21 s (bands at 2 k-points) and 35 s (bands at 8 k-points) on 4 vCPUs (AMD EPYC 9R45).", "Together these used 20 vCPU-minutes."]}}